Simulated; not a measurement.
{"formula": "BiCr2SbO8", "space_group": "Cmmm", "property": "dielectric response", "method": {"name": "r²SCAN+U (U = 1 eV on Cr) finite displacements for the vibrations and the Born charges, by forces and Berry phases, and HSE06 perturbation theory for the electronic permittivity, at 0 K, in its magnetic order and averaged over that order's domains", "program": "dft", "known_error": "In our tests of this method on magnetic insulators in which HSE06 gave a value, most of them with a U, the electronic permittivity was typically 5% from the measured one (12 crystals, whose mean errors reached 10%), and the static one typically 7% (15, many measured at room temperature, whose mean errors reached 21%)."}, "notes": ["Perturbation theory here doesn't take r²SCAN with spin, so the electronic permittivity is HSE06's, on the same structure.", "The indices and the reflectance, at normal incidence, hold well below the gap and above the vibrations, and the polarisability is by Clausius and Mossotti's relation. A single permittivity is a mean over directions, and the single index and the reflectance follow from the mean electronic permittivity. The principal indices are listed lowest first, and the birefringence is their spread.", "Tensors have x along a and y in the plane of a and b, and a Born tensor is that of the atom at its site's listed position, with a row for each direction of the field. An element's sites are numbered in the structure's order.", "The listed frequencies are harmonic, at Γ and transverse, with each degenerate set given once. Stability away from Γ wasn't calculated.", "The values leave out spin–orbit coupling.", "The remaining notes are on the crystal's structure and ground state.", "In our tests on oxides, the gap in r²SCAN with a U missed measured ones by 0.5 eV on average, and was about as often too wide as too narrow.", "r²SCAN+U can choose the wrong magnetic order, or give one to a crystal that really has none."], "caution": "Some of these results are doubtful; see the notes after them.", "values": {"static_permittivity": 11.9, "electronic_permittivity": 5.08, "ionic_permittivity": 6.84, "refractive_index": 2.25, "principal_refractive_indices": [2.121, 2.316, 2.316], "birefringence": 0.196, "reflectance_below_the_gap": 0.148, "electronic_polarisability_Å3_per_formula_unit": 18.6, "static_permittivity_tensor": [[11.3, 0, 0], [0, 12.0, 0], [0, 0, 12.4]], "electronic_permittivity_tensor": [[5.37, 0, 0], [0, 4.5, 0], [0, 0, 5.37]], "born_charges_e": [{"site": "Bi", "mean": 4.97, "tensor": [[5.09, 0, 0], [0, 4.44, 0], [0, 0, 5.37]]}, {"site": "Cr", "mean": 3.34, "tensor": [[2.27, 0, 0], [0, 3.79, 0], [0, 0, 3.97]]}, {"site": "Sb", "mean": 5.16, "tensor": [[5.56, 0, 0], [0, 4.0, 0], [0, 0, 5.93]]}, {"site": "O1", "mean": -1.96, "tensor": [[-2.38, 0, 0], [0, -1.17, 0], [0, 0, -2.32]]}, {"site": "O2", "mean": -2.19, "tensor": [[-2.73, 0, 0], [0, -1.15, 0], [0, 0, -2.69]]}, {"site": "O3", "mean": -2.13, "tensor": [[-1.24, 0, 0], [0, -2.85, 0.04], [0, 0.18, -2.3]]}], "infrared_active_frequencies_cm-1": [97, 159, 180, 228, 272, 282, 299, 346, 350, 472, 535, 548, 571, 584, 587, 640, 695], "permittivity_that_each_adds": [0.42, 0.08, 0.28, 0.38, 1.31, 0.29, 0.0, 0.06, 0.59, 1.96, 0.38, 0.03, 0.03, 0.45, 0.22, 0.33, 0.02], "other_optical_frequencies_cm-1": [113, 255, 258, 277, 279, 289, 339, 380, 458, 491, 501, 550, 597, 641, 663, 745], "highest_polar_longitudinal_frequency_cm-1": 731}, "structure": {"cell": {"a": 6.468, "b": 6.606, "c": 6.329}, "sites": [["Bi", "2a", 0, 0, 0], ["Cr", "4l", 0, 0.5, 0.2571], ["Sb", "2d", 0, 0, 0.5], ["O", "4g", 0.3175, 0, 0], ["O", "4h", 0.305, 0, 0.5], ["O", "8n", 0, 0.1995, 0.2634]], "relaxed_in": "r²SCAN+U (U = 1 eV on Cr)", "starting_structure": "a calculated one from the Alexandria database"}, "ground_state": {"method": "r²SCAN+U", "program": "dft", "energy_above_hull_meV_per_atom": 77, "magnetic_order": "antiferromagnetic"}, "notes_on_the_results": {"notes": ["Of the 6.84 that the ions add to the mean permittivity, 1.96 comes from the vibration at 472 cm⁻¹ (kinetic energy 69% O and 26% Cr), 1.31 from that at 272 cm⁻¹ (80% O and 10% Sb) and 0.59 from that at 350 cm⁻¹ (75% Cr and 15% O). The lowest vibration that adds 0.1 or more is at 97 cm⁻¹ (51% Bi, 36% Sb and 11% O), and adds 0.42. The polar vibrations' mean frequency, weighted by what each adds and taken over inverse squares, is 256 cm⁻¹.", "The lowest optical vibration's kinetic energy is 51% Bi, 36% Sb and 11% O, and the highest one's 99% O.", "Where the gap without exact exchange is narrow or closed, as it is here, HSE06's electronic permittivity can be far off.", "Whether it has a gap depends on its magnetic state, since it is a metal in at least one other that was tried.", "The structure's symmetry forbids piezoelectricity.", "For comparison, the crystal was relaxed again and calculated wholly in PBEsol, with a U of 2.8 eV on Cr. Its volume there is 0.1% larger. Its gap on the k-mesh is then 0.35 eV. That gives a mean electronic permittivity of 7.06 and a static one of 14.5, with the lowest vibration at 84 cm⁻¹. That relaxation, and any run in PBEsol with phonons or Berry phases, count in this record's times, but not in its values."]}, "run_times": {"this_property": ["r²SCAN+U finite-difference Γ-point phonons with their ground state (24 atoms, 128 k-points, spin-polarised): 13 min on 16 vCPUs (Intel Xeon).", "r²SCAN+U single point with Berry-phase polarisation, 22 runs (24 atoms, 200 k-points, spin-polarised): 28 s to 2.5 min each on 16 vCPUs, summing to 32 min.", "HSE06 single point (24 atoms, 32 k-points, spin-polarised): 72 s on 16 vCPUs (Intel Xeon).", "HSE06 DFPT permittivity and Born charges with their ground state (24 atoms, 32 k-points, spin-polarised): 65 min on 32 vCPUs (Intel Xeon).", "PBEsol+U single point, 4 runs (24 atoms, spin-polarised): from 14 s (16 k-points, light settings) to 24 s (32 k-points) on 4 vCPUs (Intel Xeon), summing to 75 s.", "PBEsol+U single point (24 atoms, 128 k-points, spin-polarised): 36 s on 16 vCPUs (Intel Xeon).", "PBEsol+U search for the lowest filling of the orbitals, 2 runs (24 atoms, 12 k-points, spin-polarised, light settings): 8 to 10 s each on 4 vCPUs (Intel Xeon).", "PBEsol+U relaxation (24 atoms, 80 k-points, spin-polarised, 5 steps): 9 s on 16 vCPUs (AMD EPYC).", "PBEsol+U single point with band energies, 3 runs (24 atoms, 128 k-points, spin-polarised): from 19 s (bands at 10 k-points) to 55 s (bands at 132 k-points) on 16 vCPUs (Intel Xeon), summing to 97 s.", "PBEsol+U DFPT Γ-point phonons, permittivity and Born charges with their ground state (24 atoms, 128 k-points, 396-point k-mesh for the density and further k-points of its own for the field's response, spin-polarised): 7.4 min on 32 vCPUs (Intel Xeon).", "Together these used 52 vCPU-hours."]}}